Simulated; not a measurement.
{"formula": "CaAs4", "space_group": "P4_12_12", "property": "refractive index and optical absorption", "method": {"name": "r²SCAN+rVV10 by independent particles, moved to HSE06's gap, without excitons, local fields, phonons or spin–orbit coupling", "program": "dft", "known_error": "In our tests on 54 crystals with direct gaps over 1.2 eV, it missed the refractive index measured below the gap by 3% on average, while Abbe numbers were about a quarter too high, and absorption near the edge was often only half the measured."}, "notes": ["The onsets share the error of HSE06's gap. In our tests on 150 semiconductors to which it gave 1 to 4 eV, HSE06 missed the measured gap by 0.3 eV on average, and was up to about 1 eV too narrow in ionic ones.", "Coordinates of k are in the reciprocal axes of the conventional cell.", "The remaining notes are on the crystal's structure and ground state.", "The gap in r²SCAN+rVV10 is typically 20 to 30% too narrow, by our tests."], "caution": "Some of these results are doubtful; see the notes after them.", "values": {"refractive_index_at_long_wavelengths": 3.01, "electronic_permittivity": 9.09, "refractive_index_at_589_nm": 3.7, "refractive_index_at_589_nm_by_polarisation": {"across c": 3.71, "along c": 3.68}, "birefringence_at_long_wavelengths": 0.025, "birefringence_at_589_nm": 0.029, "abbe_number": null, "onset_of_direct_absorption_at_1_per_μm_eV": 1.87, "onset_above_band_gap_eV": 0.13, "onset_of_direct_absorption_at_10_per_μm_eV": 2.38, "direct_absorption_at_589_nm_per_μm": 3.7, "efficiency_of_an_ideal_solar_cell_0.5_μm_thick_by_direct_absorption_percent": 23.6}, "structure": {"cell": {"a": 5.671, "c": 16.673}, "sites": [["Ca", "4a", 0.208, 0.208, 0], ["As", "8b", 0.0045, 0.0916, 0.6237], ["As", "8b", 0.0852, 0.6796, 0.7994]], "relaxed_in": "r²SCAN+rVV10", "starting_structure": "a guess, made by putting other elements into another crystal's structure, and relaxing or resizing it with learned potentials"}, "ground_state": {"method": "r²SCAN+rVV10", "program": "dft", "energy_above_hull_meV_per_atom": 47, "magnetic_order": "none"}, "notes_on_the_results": {"notes": ["Every transition is moved up by 0.49 eV, which makes the least direct gap 1.78 eV, as in HSE06. The band gap in HSE06 is 1.73 eV, and without phonons nothing is absorbed between the two.", "The transition across r²SCAN+rVV10's least direct gap, at a point near k = (0.1, 0.1, 0.05), is weak: its Kane energy 2|p|²/m is 0.08 eV, as a mean over polarisations (0.11 across c and 0.01 along c). The first transition at that point whose mean Kane energy is 1 eV or more lies 1.10 eV higher.", "Some polarisation reaches 1 per μm at 1.84 eV, and at 2.06 eV all of them do, a spread of 0.22 eV. By axis, it is first reached at 1.84 eV across c and 2.06 eV along c.", "Up to 9 eV, the mean ε₂, smoothed by 0.1 eV, has peaks of 11 at 3.6 eV, 11 at 4.6 eV and 10 at 6.2 eV.", "Light of 589 nm lies above the direct gap, so the index there is the real part of a complex one, which we haven't tested and which can change fast with the wavelength. The mean index rises by 0.5330 from 656 to 486 nm, for an Abbe number of 5.1, which doesn't count, since the crystal absorbs at or near those wavelengths.", "Sunlight (AM1.5G) offers 21.5 mA/cm² above the band gap of 1.73 eV, of which a film 500 nm thick on a mirror, with no reflection at its front, absorbs 17.9. With only the radiative loss of a perfect absorber with that gap, a film's efficiency would be 23.6%."]}, "run_times": {"this_property": ["HSE06 single point with band energies (20 atoms, 36 k-points, bands at 7 k-points): 67 s on 32 vCPUs (AMD EPYC).", "r²SCAN+rVV10 single point with independent-particle optics (20 atoms, 32 k-points, 16-point k-mesh for the optics, 256 bands, k·p interpolation between the k-points): 2.2 min on 4 vCPUs (AMD EPYC).", "r²SCAN+rVV10 single point with independent-particle optics (20 atoms, 32 k-points, 1 k-point for the optics, 51 empty bands): 59 s on 4 vCPUs (AMD EPYC).", "Together these used 49 vCPU-minutes."]}}